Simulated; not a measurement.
{"formula": "K2CeReO6", "space_group": "P4mm", "property": "effective masses", "method": {"name": "r²SCAN+U without spin–orbit coupling or phonons, as the bare bands' conductivity masses, averaged over each edge's carriers at 300 K", "program": "The DFT code and BoltzTraP2 26.3.1", "known_error": "We have no test on magnets or on f bands, whose masses depend strongly on the functional and the U."}, "notes": ["A carrier's mass is the harmonic mean over directions.", "The distance to the next band is the least at one k-point, among the states within 0.1 eV of the edge.", "The masses are averaged over magnetic domains.", "Spin–orbit coupling on its heavy atoms can change the masses markedly.", "The moments are held in their order, which a real crystal may have lost at 300 K. Another order, even of nearly the same energy, can halve or double a heavy mass.", "Values are capped at 50 mₑ. A heavier mass is only rough, and the interpolation's noise can make it far too light.", "These masses can depend strongly on the U, and with the same U two codes differed by a quarter in one of our tests. Real carriers in such a crystal may hop as small polarons, which are left out.", "The remaining notes are on the crystal's structure and ground state.", "The ground state's two gaps alone don't show whether spin–orbit coupling has inverted the bands.", "In our tests on UO₂, CeO₂ and CeF₃, the gap in r²SCAN+U was about 1 to 3 eV too narrow (against the measured gaps in Chen and Kaltsoyannis, J. Phys. Chem. C 126, 11426, 2022; Lukens et al., Chemical Science, 2023; and Itoh et al., Journal of Luminescence, 2009).", "r²SCAN+U can choose the wrong magnetic order, or give one to a crystal that really has none."], "caution": "Some of these results are doubtful; see the notes after them.", "values": {"electron_mass_mₑ": 2.2, "electron_masses_by_direction_mₑ": {"in the ab plane": 1.4, "along c": "over 50"}, "electron_density_of_states_mass_mₑ": 8.3, "effective_density_of_conduction_states_at_300_K_per_cm3": 6e+20, "distance_to_the_next_conduction_band_of_its_spin_eV": 0.34, "hole_mass_mₑ": 1.0, "hole_masses_by_direction_mₑ": {"in the ab plane": 0.7, "along c": 23}, "hole_density_of_states_mass_mₑ": 1.7, "effective_density_of_valence_states_at_300_K_per_cm3": 5.8e+19, "distance_to_the_next_valence_band_of_its_spin_eV": 2.16}, "structure": {"cell": {"a": 5.864, "c": 4.397}, "sites": [["K", "2c", 0.5, 0, 0], ["Ce", "1a", 0, 0, 0.4685], ["Re", "1b", 0.5, 0.5, 0.5487], ["O", "1a", 0, 0, 0.9655], ["O", "1b", 0.5, 0.5, 0.9419], ["O", "4d", 0.2795, 0.2795, 0.4557]], "relaxed_in": "r²SCAN+U (U = 1 eV on Ce)", "starting_structure": "a calculated one from the Alexandria database"}, "ground_state": {"method": "r²SCAN+U", "program": "dft", "energy_above_hull_meV_per_atom": 67, "magnetic_order": "antiferromagnetic"}, "notes_on_the_results": {"notes": ["Electrons: 1.45 mₑ in the ab plane and 100 along c, with a harmonic mean of 2.17. Their density-of-states mass, with all bands and valleys, is 8.33 mₑ. At the edge's own wavevector, the next band of its spin lies 0.49 eV higher. Among the states within 0.1 eV of the edge, that vertical distance falls to about 0.34 eV.", "The gap of these bands, 0.11 eV, is well under HSE06's, 1.32, but HSE06 can overstate the gaps of such compounds, so either may be the nearer.", "The real crystal may be a metal, without these band edges.", "The conduction band may be cerium's 4f, which r²SCAN misplaces.", "The magnetic cell is twice as large as the crystal's primitive cell. That folds the bands, so the next band can be the same one, brought from another wavevector."]}, "run_times": {"this_property": ["r²SCAN+U single point with band energies, 7 runs (20 atoms, 288 k-points, spin-polarised): from 88 s (bands at 46 k-points) to 4.4 min (bands at 320 k-points) on 16 vCPUs (Intel Xeon), summing to 23 min.", "BoltzTraP2, band interpolation and Boltzmann transport (20 atoms, 10 bands, 711 irreducible k-points): 19 s on 4 vCPUs (AMD EPYC).", "Together these used 6.1 vCPU-hours."]}}